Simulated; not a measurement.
{"formula": "Y2Mo1.5Ti0.5O7", "space_group": "Fd-3m", "property": "random alloy", "of": {"alloy": "Y2(Mo1-xTix)2O7", "x": 0.25}, "method": {"name": "r²SCAN+U (U = 2.7 eV on Mo and 1.4 eV on Ti) on a special quasirandom cell of 88 atoms, at 0 K and without the entropy of mixing; the gap is HSE06's without spin–orbit coupling, from that cell's highest filled level to its lowest empty one", "program": "The DFT code, and icet 4.0 for the arrangement", "known_error": "In our one test on a magnet of a 4d or 5d metal HSE06's gap was about 2 eV wider than the measured one, and in 44 magnetic insulators of 3d metals it missed by 0.7 eV on average."}, "notes": ["The gap is that of one small arrangement, whose outermost levels may lie on a few atoms, so it can differ in a larger cell.", "In our tests two codes' mixing energies differed by up to 1.3 meV per atom, which here would be 0.04 eV in the interaction parameter.", "r²SCAN+U can choose the wrong magnetic order for an end member, or give one to a crystal that really has none.", "The cell holds only 4 Ti atoms, so it is a rough stand-in for a random alloy.", "The distances are means over each shared site's 6 nearest atoms in the structure that is given, and leave out any bond that the cell has formed since.", "The formation energy is relative to hcp Y (ferromagnetic in r²SCAN, unlike the real metal; the moments lower that metal by about 40 meV per Y atom), Mo's fitted energy, Ti's fitted energy and O₂'s fitted energy."], "caution": "Some of these results are doubtful; see the notes after them.", "values": {"band_gap_eV": 1.23, "mixing_energy_meV_per_atom": 4.6, "interaction_parameter_eV_per_shared_site": 0.135, "formation_energy_eV_per_atom": -3.136, "net_spin_moment_μB_per_atom": 0.27, "mean_sizes_of_spin_moments_in_atomic_spheres_μB": {"Mo": 1.12}, "density_g_per_cm3": 5.65, "volume_Å3_per_atom": 12.24, "volume_above_vegards_law_percent": 0.0, "mean_lengths_of_the_given_structures_bonds_Å": {"Mo–O": 2.03, "Ti–O": 1.97}}, "structure": {"origin_choice": 2, "cell": {"a": 10.25}, "sites": [["Y", "16c", 0, 0, 0], [{"Mo": 0.75, "Ti": 0.25}, "16d", 0.5, 0.5, 0.5], ["O", "8a", 0.125, 0.125, 0.125], ["O", "48f", 0.414, 0.125, 0.125]], "relaxed_in": "r²SCAN+U", "starting_structure": "one between the relaxed Y2Mo2O7 and Y2Ti2O7, both begun in the structure of Y2Mo2O7, which is a measured one from the Crystallography Open Database"}, "ground_state": {"method": "r²SCAN+U", "program": "dft", "energy_above_hull_meV_per_atom": 5}, "notes_on_the_results": {"notes": ["The cell didn't keep the structure that is given, since the atoms of one kind of site moved 0.10 Å together, so its values are those of a distorted form.", "The cell's spins were started in the ferromagnetic order that was found for Y2Mo2O7, with its ions' orbitals filled as in the end members. No other start was tried, so a lower state may exist, and a real alloy's spins may be disordered. The mixing energy is taken from each end member's own lowest state, which for Y2Ti2O7 has no moments.", "The structure is the supercell's average, in Y2Mo2O7's symmetry, and the atoms lie up to 0.16 Å from its sites. A learned potential took the relaxation's first steps, and DFT finished it."]}, "run_times": {"this_property": ["r²SCAN+U single point (22 atoms, 4×4×4 k-mesh, spin-polarised): 73 s on 4 vCPUs (AMD EPYC 7571).", "r²SCAN+U search for the lowest filling of the orbitals, 3 runs (22 atoms, 2×2×2 k-mesh, spin-polarised, light settings): 8 s to 5.0 min each on 4 vCPUs, summing to 6.7 min.", "r²SCAN+U single point, 16 runs: from 9 s (22 atoms, 4×4×4 k-mesh, light settings) to 3.3 min (44 atoms, 32 k-points, spin-polarised, light settings) on 4 vCPUs, summing to 13 min.", "r²SCAN+U single point (44 atoms, 32 k-points, spin-polarised, light settings): 63 s on 16 vCPUs (Intel Xeon).", "r²SCAN+U relaxation, 2 runs (spin-polarised): 20 s (22 atoms, 4×4×4 k-mesh, 5 steps) and 5.1 min (44 atoms, 24 k-points, 9 steps) on 4 vCPUs (AMD EPYC).", "r²SCAN+U relaxation, 6 runs (spin-polarised): from 4 s (22 atoms, 5×5×5 k-mesh, 2 steps) to 11 s (44 atoms, 108 k-points, 2 steps) on one H100 GPU, summing to 40 s.", "r²SCAN+U relaxation (22 atoms, 4×4×4 k-mesh, spin-polarised, 8 steps): 20 s on 16 vCPUs (Intel Xeon 6975P-C).", "r²SCAN+U single point with band energies (22 atoms, 6×6×6 k-mesh, bands at 82 k-points, spin-polarised): 25 s on 16 vCPUs (AMD EPYC).", "r²SCAN+U single point with band energies (22 atoms, 6×6×6 k-mesh, bands at 29 k-points, spin-polarised): 4 s on one H100 GPU.", "The learned potential PET-MAD, first guess at the structure, which DFT may not use (22 atoms): 12 s on 4 vCPUs (AMD EPYC).", "r²SCAN+U single point, 2 runs (22 atoms, spin-polarised): 16 s (3×3×3 k-mesh) and 24 s (4×4×4 k-mesh) on 4 vCPUs (AMD EPYC).", "r²SCAN+U single point (88 atoms, 45 k-points, spin-polarised): 6.3 min on 16 vCPUs (AMD EPYC).", "r²SCAN+U relaxation, 3 runs: from 9 s (22 atoms, 4×4×4 k-mesh, 5 steps) to 10 min (88 atoms, 3×3×3 k-mesh, spin-polarised, 7 steps) on 16 vCPUs (AMD EPYC), summing to 11 min.", "r²SCAN+U relaxation (22 atoms, 3×3×3 k-mesh, 5 steps): 16 s on 4 vCPUs (AMD EPYC).", "r²SCAN+U single point with band energies, 4 runs: from 8 s (22 atoms, 144 k-points, bands at 11 k-points) to 10 min (88 atoms, 45 k-points, bands at 37 k-points, spin-polarised) on 16 vCPUs (AMD EPYC), summing to 19 min.", "The learned potential PET-OMat, relaxations of the shaken end members, with the choice of their supercell (88 atoms): 1.9 min on 4 vCPUs (AMD EPYC).", "icet and the learned potential PET-OMat, search for a special quasirandom structure, and its relaxation to start DFT from (88 atoms): 74 s on 4 vCPUs (AMD EPYC).", "HSE06 single point with band energies, 2 runs (88 atoms, 8 k-points, bands at 1 k-point, spin-polarised): 4.9 to 5.5 min each on 32 vCPUs (AMD EPYC).", "PBEsol+U single point, 2 runs (88 atoms, 4 k-points, spin-polarised): 25 to 27 s each on 16 vCPUs (AMD EPYC).", "PBEsol+U search for the lowest filling of the orbitals (88 atoms, 4 k-points, spin-polarised, light settings): 11 min on 16 vCPUs (AMD EPYC).", "Together these used 21 vCPU-hours and 44 s of an H100.", "Its runs, timed or not, include those on its pure end members."]}}